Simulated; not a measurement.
{"formula": "C13H15ClO", "space_group": "P-1", "property": "orbital make-up of the electronic states", "method": {"name": "r²SCAN+rVV10, with Löwdin's projections of the states", "program": "our DFT code", "known_error": "In our tests on 61 crystals, our DFT code and VASP agreed within 0.05 eV on a centre and 1 point on a share nine times in ten, but another choice of orbitals often changes a share by 10 to 60% of itself, and typically moves a centre by 0.1 eV, or by 0.3 for an early metal's d and 0.7 for a metal's p."}, "notes": ["Our DFT code projects the states on free atoms' orbitals, made orthogonal by Löwdin's method, and our own script averages over energy, so counts and shares are approximate.", "A shell's centre is the mean energy of the middle 80% of its filled states, over all its element's atoms, and its marks are the means around their 10% and 90% points. Its count includes its share of the bonds, so a formally empty shell has one too.", "Energies are from the valence-band top, and states are counted down to −12 eV. A shell may have gaps between its marks, so its centre is a mean and needn't be a level. Weight in a distant band can pull a mark far out, and the centre too.", "The shares of the highest filled and the lowest empty state are means over any states that are degenerate with them. Those within 0.3 eV can differ, since a flatter band nearby can outweigh that state.", "The rest of the states lies in shells that aren't named, such as most elements' outer s, or in no orbital, as between the atoms.", "The remaining notes are on the crystal's structure and ground state.", "In a crystal of molecules, the gap in r²SCAN+rVV10 was typically 35 to 45% narrower than by G₀W₀ in our tests."], "caution": "Some of these results are doubtful; see the notes after them.", "structure": {"cell": {"a": 5.587, "b": 9.817, "c": 10.86, "alpha": 100.47, "beta": 102.36, "gamma": 103.53}, "sites": [["C", "2i", 0.0215, 0.103, 0.344], ["C", "2i", 0.0312, 0.0546, 0.2169], ["C", "2i", 0.0949, 0.6319, 0.8726], ["C", "2i", 0.0983, 0.5106, 0.7637], ["C", "2i", 0.1738, 0.5777, 0.3111], ["C", "2i", 0.1835, 0.0417, 0.8724], ["C", "2i", 0.1996, 0.9423, 0.6178], ["C", "2i", 0.2449, 0.4135, 0.8232], ["C", "2i", 0.2368, 0.5778, 0.6718], ["C", "2i", 0.3449, 0.7239, 0.9579], ["C", "2i", 0.3588, 0.8131, 0.0705], ["C", "2i", 0.4147, 0.0366, 0.709], ["C", "2i", 0.411, 0.0888, 0.8374], ["H", "2i", 0.1675, 0.663, 0.3896], ["H", "2i", 0.1626, 0.3715, 0.8962], ["H", "2i", 0.1766, 0.0803, 0.9713], ["H", "2i", 0.2051, 0.0943, 0.1896], ["H", "2i", 0.1413, 0.6505, 0.6299], ["H", "2i", 0.203, 0.9033, 0.5185], ["H", "2i", 0.1808, 0.8107, 0.0967], ["H", "2i", 0.2823, 0.5107, 0.3537], ["H", "2i", 0.2357, 0.3221, 0.746], ["H", "2i", 0.2762, 0.6272, 0.248], ["H", "2i", 0.2357, 0.4917, 0.592], ["H", "2i", 0.4462, 0.4709, 0.8687], ["H", "2i", 0.4357, 0.6371, 0.7209], ["H", "2i", 0.4113, 0.9275, 0.3197], ["H", "2i", 0.4836, 0.2867, 0.0697], ["O", "2i", 0.1056, 0.3475, 0.1111], ["Cl", "2i", 0.2899, 0.2243, 0.4559]], "relaxed_in": "r²SCAN+rVV10", "starting_structure": "a measured one from the Crystallography Open Database"}, "values": {"filled_shells": {"C 2p": {"electrons_per_atom": 2.9, "centre_eV": -4.58, "lower_mark_eV": -9.1, "upper_mark_eV": -1.3}, "H 1s": {"electrons_per_atom": 0.7, "centre_eV": -5.39, "lower_mark_eV": -11.2, "upper_mark_eV": -2.7}, "O 2p": {"electrons_per_atom": 4.6, "centre_eV": -3.03, "lower_mark_eV": -6.4, "upper_mark_eV": -0.1}, "Cl 3p": {"electrons_per_atom": 5.1, "centre_eV": -3.29, "lower_mark_eV": -6.6, "upper_mark_eV": -1.5}}, "shares_within_0.3_eV_of_the_valence_band_top_percent": {"C 2p": 46, "O 2p": 45, "Cl 3p": 3, "H 1s": 3, "the rest": 3}, "shares_within_0.3_eV_of_the_conduction_band_bottom_percent": {"C 2p": 81, "O 2p": 12, "Cl 3p": 2, "H 1s": 1, "the rest": 4}, "shares_of_the_highest_filled_state_percent": {"C 2p": 49, "O 2p": 41, "Cl 3p": 5, "H 1s": 2, "the rest": 2}, "shares_of_the_lowest_empty_state_percent": {"C 2p": 80, "O 2p": 11, "H 1s": 3, "Cl 3p": 1, "the rest": 5}}, "ground_state": {"method": "r²SCAN+rVV10", "program": "our DFT code", "energy_above_hull_meV_per_atom": 155, "magnetic_order": "none"}, "notes_on_the_results": {"notes": ["What a shell has below the lowest energy that is counted, as in the 2s bands of N, O and F, is left out, so its count can be short. That limit may run through a band here, so the marks and centres of H 1s may depend on it.", "The remaining notes are on the crystal's structure and ground state.", "Its volume ends 6% smaller than in the measured structure from which it began. The calculation leaves out thermal and zero-point expansion."]}, "run_times": {"this_property": ["Our DFT code, r²SCAN+rVV10 single point with density of states (60 atoms, 45 k-points, 396-point k-mesh for the density of states): 1.7 min on 16 vCPUs (AMD EPYC)."]}}